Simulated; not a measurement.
{"material": "amorphous SiO₂/largely crystalline HfO₂ with an oxide layer of 75% Dy and 25% Sm", "family": "dipole layers between amorphous silica and largely crystalline hafnia", "design": {"dopant": "Dy", "codopant": "Sm", "share": 25}, "added_cations_1e14_per_cm2": {"Dy": 5.44, "Sm": 1.81}, "method": "Learned potentials made this structure. NEP89 quenched the two films, and PET-MAD relaxed them, and then, with every mass set to 25 u, melted the middle of the stack at 5000 K, held it at 3200 K for 4.5 ps, cooled it to 1400 K in 9 ps and then to 100 K, and relaxed it. r²SCAN in our DFT code at 500 eV (PAW, Γ point, dipole correction) then relaxed it for up to 12 steps, towards 0.12 eV/Å. Atoms tagged 0 stayed where the potentials put them, and those tagged 2 moved as one body. The undoped stacks' and crystalline oxides' values were calculated beforehand in our DFT code, with the same PAW files. A threshold shift is the vacuum step of a blank, which is the same stack with a layer of HfO₂, less this stack's. The learned potential is poor for open 4f shells, so it melted Y in place of Dy, and only the DFT relaxation tells the two apart. There Dy is trivalent, with its 4f electrons held in the core, so their levels are left out of the gap. The learned potential is poor for open 4f shells, so it melted Y in place of Sm, and only the DFT relaxation tells the two apart. There Sm is trivalent, with its 4f electrons held in the core, so their levels are left out of the gap.", "check_against_measurements": "This method missed its check: for six elements, differences between mean shifts were 0.32 V off, where 0.25 was allowed and predicting no change gives 0.44. That supports a large change's direction, and not its size. The other quantities are unchecked. Measured with Dy alone, in other stacks: about −0.25 V from a 1 nm cap, of which an unknown share reached the interface (Van Elshocht et al., Journal of Vacuum Science and Technology B 27, 209, 2009). No measured shift was compared for Sm.", "limits": "There is no silicon channel, gate metal or fixed charge, and the layer was put at the interface by hand. The potentials have no explicit long-range electrostatics. PET-MAD's energies favour large dipoles more than r²SCAN's do, so it probably exaggerates differences between layers. The slab's free faces can set its gap. The melt's height is fixed by an assumed volume for each oxide, which the added thickness mostly repeats.", "note": "This is one small glass. Its step scatters from glass to glass by 0.6 to 1.2 V, depending on the layer, so only the mean of many is a prediction. A state's shares are as our DFT code divides it among the atoms, and another division would give other shares.", "caution": "Some of these results are doubtful; see the notes after them.", "zero_of_the_shifts": "The blank only adds HfO₂ to HfO₂, which should shift nothing, yet its vacuum step lies 0.26 ± 0.05 V from that of the stack with no layer, for an unknown cause. So the zero of these shifts is unsure by about that much, and those from the blank were mostly more negative than the measured ones.", "threshold_shift_of_all_cells_V": {"mean": -0.396, "standard_error": 0.062, "cells": 128, "mean_from_the_stack_with_no_layer": -0.131}, "r2SCAN": {"vacuum_step_hafnia_less_silica_eV": -1.653, "slab_gap_eV": 3.48, "highest_filled_state_shares": {"Si": 0.01, "O": 0.91, "Hf": 0.01, "Sm": 0.0, "Dy": 0.07}, "lowest_empty_state_shares": {"Si": 0.0, "O": 0.4, "Hf": 0.59, "Sm": 0.0, "Dy": 0.0}, "threshold_shift_V": -0.279, "largest_force_left_eV_per_angstrom": 0.222, "dopants": {"Dy": {"effective_coordination_number": 5.04, "oxygen_bond_angstrom": 2.24, "share_of_its_oxygens_on_Si": 0.38, "share_of_its_oxygens_on_Hf": 0.62}, "Sm": {"effective_coordination_number": 5.66, "oxygen_bond_angstrom": 2.289, "share_of_its_oxygens_on_Si": 0.25, "share_of_its_oxygens_on_Hf": 0.92}}, "Si_O_Si_bridges": 42, "oxygens_on_one_Si": 12, "O_O_bonds": 0}, "structure_from_the_learned_potentials": {"cell_angstrom": [10.5, 10.5, 29.0], "elements": "Si O O O O Si Si O O O Si O Si O O Si Si O Si Si O O O O O O O Si O O Si O O O O O O O Si O Si Si O O Si O Si O O O O Si O O O O Si O O O Si O O Si O O Si O O Si Si Si O Hf Hf O O O O O O O O Hf O Hf O O O O O Hf O Hf O Hf O O O O O Hf Hf O O Hf Hf O O O O O Hf Hf O O O O Hf Hf O O O O Hf Hf O O O O Hf Hf O O Hf Hf O Hf Hf O O O Hf O Sm O O Dy O O O O O O Dy Dy O O O O Sm Dy Dy Dy", "tags": "00000101101101110010101010110010110000110110010101101101111000011010010022122212111111222121212112212111221211122211112212211211122222211221221111111111111111111111", "positions_angstrom": [[2.89, 8.423, 5.791], [7.888, 6.806, 6.139], [8.286, 2.009, 7.117], [9.665, 8.575, 5.643], [4.387, 8.602, 5.215], [6.737, 0.593, 15.759], [6.776, 9.222, 8.672], [4.341, 3.871, 9.563], [0.965, 5.961, 12.872], [8.072, 8.752, 7.808], [9.867, 2.025, 10.064], [9.729, 6.024, 10.953], [1.938, 3.24, 6.858], [7.104, 0.201, 9.202], [10.169, 8.343, 12.128], [8.816, 5.135, 9.918], [1.843, 8.073, 8.332], [3.144, 2.26, 6.378], [10.066, 6.745, 12.388], [1.388, 6.0, 6.332], [5.954, 2.053, 10.556], [4.971, 0.527, 5.626], [0.383, 1.52, 11.262], [1.742, 9.541, 5.433], [9.561, 3.59, 9.884], [8.966, 5.626, 8.327], [7.339, 5.216, 10.483], [1.711, 0.92, 14.71], [0.643, 9.047, 7.791], [0.4, 2.81, 6.554], [1.935, 1.329, 11.745], [2.182, 4.626, 6.095], [6.383, 7.797, 12.658], [5.289, 1.012, 16.469], [7.006, 9.18, 5.38], [5.868, 2.868, 6.07], [1.496, 6.551, 7.864], [10.315, 5.756, 6.035], [2.933, 8.829, 11.214], [6.893, 10.234, 11.778], [8.16, 8.385, 6.214], [7.064, 0.901, 10.634], [3.658, 5.326, 13.219], [10.125, 0.452, 6.163], [8.85, 5.644, 6.704], [2.714, 2.335, 10.756], [0.329, 9.528, 6.253], [2.247, 8.358, 9.832], [4.987, 1.571, 8.129], [2.619, 10.103, 14.897], [2.859, 7.483, 12.087], [9.874, 1.693, 7.135], [2.212, 10.232, 11.615], [6.51, 8.302, 9.979], [2.157, 7.042, 5.355], [4.506, 9.236, 11.23], [6.051, 8.82, 11.474], [2.394, 5.011, 10.834], [7.348, 1.568, 14.693], [5.635, 9.435, 7.545], [4.702, 1.822, 6.537], [6.578, 3.609, 8.431], [3.113, 8.473, 7.408], [2.472, 5.888, 12.27], [6.249, 9.62, 15.204], [1.97, 3.516, 8.443], [2.757, 3.73, 9.891], [10.328, 1.296, 8.62], [8.047, 4.34, 6.24], [5.443, 2.754, 9.181], [7.188, 3.207, 6.962], [5.518, 9.542, 5.932], [3.458, 2.021, 21.957], [10.458, 0.551, 23.35], [10.046, 5.972, 15.632], [6.954, 2.021, 21.962], [5.203, 4.508, 23.727], [5.209, 6.95, 23.778], [5.203, 8.62, 20.115], [5.21, 9.758, 23.723], [8.541, 9.2, 14.376], [8.472, 0.724, 19.695], [8.652, 8.618, 20.074], [3.496, 9.891, 19.681], [1.813, 8.701, 20.082], [10.448, 4.786, 19.649], [10.455, 4.549, 21.77], [10.452, 7.272, 21.965], [10.463, 9.8, 21.766], [10.357, 0.917, 17.754], [1.711, 9.755, 23.721], [5.263, 7.252, 18.381], [3.455, 4.55, 21.771], [3.415, 4.718, 19.62], [10.456, 2.024, 21.964], [6.939, 4.713, 19.657], [1.696, 5.86, 19.677], [3.456, 7.27, 21.967], [8.704, 4.508, 23.725], [9.238, 4.266, 15.66], [6.96, 7.268, 21.958], [1.533, 2.233, 17.972], [7.094, 7.716, 14.779], [1.658, 3.361, 20.088], [1.71, 1.697, 23.773], [3.459, 0.551, 23.348], [5.163, 2.528, 17.863], [8.702, 6.953, 23.785], [6.292, 5.864, 14.493], [7.074, 3.215, 18.075], [8.706, 3.366, 20.09], [3.462, 9.795, 21.766], [6.956, 5.802, 23.354], [8.704, 3.138, 22.252], [5.208, 3.378, 19.927], [1.535, 6.386, 15.905], [5.229, 3.808, 16.26], [5.22, 0.614, 19.152], [6.955, 0.553, 23.352], [8.706, 8.388, 22.25], [6.925, 6.062, 18.104], [1.704, 4.505, 23.726], [8.71, 9.761, 23.718], [5.182, 7.48, 16.149], [8.61, 7.303, 18.423], [1.706, 8.386, 22.249], [2.115, 0.699, 19.104], [6.898, 8.637, 18.149], [5.175, 5.893, 19.929], [5.204, 1.702, 23.78], [5.205, 3.141, 22.252], [5.209, 8.386, 22.251], [1.7, 6.947, 23.779], [6.957, 9.798, 21.769], [10.451, 5.801, 23.355], [6.891, 9.956, 19.646], [10.305, 8.643, 17.873], [1.707, 3.139, 22.25], [3.453, 5.8, 23.357], [8.688, 5.891, 19.928], [8.704, 1.701, 23.779], [6.957, 4.546, 21.77], [8.773, 2.137, 18.362], [10.4, 3.403, 18.149], [4.238, 9.531, 16.063], [7.829, 0.558, 17.015], [0.158, 0.402, 14.504], [6.038, 5.342, 12.223], [6.842, 3.698, 12.954], [9.144, 6.496, 13.741], [2.094, 1.713, 13.302], [3.308, 3.269, 18.094], [3.585, 8.737, 18.004], [8.589, 1.359, 10.887], [9.588, 9.877, 16.183], [4.166, 5.558, 15.537], [10.189, 6.034, 17.878], [3.677, 5.976, 17.874], [1.881, 1.872, 16.023], [8.556, 7.358, 16.227], [0.023, 10.016, 19.571], [9.381, 10.189, 12.769], [7.199, 3.771, 14.977], [1.69, 7.211, 17.969]]}, "structure_after_r2SCAN": {"cell_angstrom": [10.5, 10.5, 29.0], "elements": "Si O O O O Si Si O O O Si O Si O O Si Si O Si Si O O O O O O O Si O O Si O O O O O O O Si O Si Si O O Si O Si O O O O Si O O O O Si O O O Si O O Si O O Si O O Si Si Si O Hf Hf O O O O O O O O Hf O Hf O O O O O Hf O Hf O Hf O O O O O Hf Hf O O Hf Hf O O O O O Hf Hf O O O O Hf Hf O O O O Hf Hf O O O O Hf Hf O O Hf Hf O Hf Hf O O O Hf O Sm O O Dy O O O O O O Dy Dy O O O O Sm Dy Dy Dy", "tags": "00000101101101110010101010110010110000110110010101101101111000011010010022122212111111222121212112212111221211122211112212211211122222211221221111111111111111111111", "positions_angstrom": [[2.89, 8.423, 5.791], [7.888, 6.806, 6.139], [8.286, 2.009, 7.117], [9.665, 8.575, 5.643], [4.387, 8.602, 5.215], [7.123, 0.139, 15.101], [6.776, 9.222, 8.672], [4.356, 3.882, 9.602], [0.883, 5.911, 12.85], [8.072, 8.752, 7.808], [9.848, 1.995, 10.056], [9.885, 6.022, 10.741], [1.938, 3.24, 6.858], [7.126, 0.184, 9.205], [10.206, 8.35, 11.932], [8.889, 5.089, 9.868], [1.843, 8.073, 8.332], [3.144, 2.26, 6.378], [10.06, 6.773, 12.159], [1.388, 6.0, 6.332], [5.896, 1.978, 10.519], [4.971, 0.527, 5.626], [0.365, 1.518, 11.261], [1.742, 9.541, 5.433], [9.595, 3.556, 9.845], [8.966, 5.626, 8.327], [7.452, 5.119, 10.518], [2.015, 0.435, 14.373], [0.643, 9.047, 7.791], [0.4, 2.81, 6.554], [1.946, 1.286, 11.634], [2.182, 4.626, 6.095], [6.377, 7.556, 12.462], [5.736, 0.806, 15.755], [7.006, 9.18, 5.38], [5.868, 2.868, 6.07], [1.496, 6.551, 7.864], [10.315, 5.756, 6.035], [2.9, 8.77, 11.217], [6.858, 10.123, 11.72], [8.16, 8.385, 6.214], [7.028, 0.858, 10.649], [3.634, 5.185, 13.001], [10.125, 0.452, 6.163], [8.85, 5.644, 6.704], [2.703, 2.326, 10.68], [0.329, 9.528, 6.253], [2.282, 8.239, 9.828], [4.987, 1.571, 8.129], [2.923, 9.618, 14.17], [2.754, 7.438, 12.109], [9.874, 1.693, 7.135], [2.174, 10.207, 11.406], [6.454, 8.244, 9.902], [2.157, 7.042, 5.355], [4.477, 9.134, 11.268], [6.024, 8.701, 11.412], [2.293, 5.014, 10.754], [7.855, 1.059, 14.014], [5.635, 9.435, 7.545], [4.702, 1.822, 6.537], [6.578, 3.609, 8.431], [3.113, 8.473, 7.408], [2.406, 5.847, 12.198], [6.394, 9.223, 14.7], [1.97, 3.516, 8.443], [2.748, 3.736, 9.865], [10.328, 1.296, 8.62], [8.047, 4.34, 6.24], [5.44, 2.743, 9.174], [7.188, 3.207, 6.962], [5.518, 9.542, 5.932], [3.628, 1.407, 21.475], [10.627, -0.064, 22.868], [10.279, 5.582, 15.075], [7.124, 1.406, 21.479], [5.373, 3.894, 23.244], [5.379, 6.335, 23.295], [5.386, 8.062, 19.631], [5.38, 9.143, 23.241], [8.671, 8.923, 14.113], [8.572, 0.19, 19.13], [8.782, 8.053, 19.604], [3.664, 9.309, 19.215], [2.011, 8.088, 19.627], [10.611, 4.216, 19.15], [10.625, 3.934, 21.287], [10.622, 6.658, 21.482], [10.633, 9.185, 21.283], [10.594, 0.418, 17.309], [1.88, 9.14, 23.238], [5.462, 6.753, 17.897], [3.625, 3.935, 21.289], [3.638, 4.198, 19.161], [10.626, 1.409, 21.481], [7.131, 4.167, 19.169], [1.875, 5.25, 19.238], [3.626, 6.655, 21.485], [8.874, 3.894, 23.243], [9.404, 3.932, 14.984], [7.13, 6.654, 21.476], [1.752, 1.707, 17.657], [7.27, 7.316, 14.412], [1.79, 2.745, 19.607], [1.88, 1.082, 23.291], [3.628, -0.064, 22.866], [5.361, 2.082, 17.3], [8.872, 6.338, 23.302], [6.467, 5.46, 14.155], [7.287, 2.736, 17.515], [8.889, 2.785, 19.589], [3.632, 9.18, 21.284], [7.126, 5.188, 22.872], [8.874, 2.524, 21.77], [5.426, 2.804, 19.425], [1.8, 5.869, 15.505], [5.345, 3.466, 15.859], [5.343, -0.016, 18.442], [7.125, -0.062, 22.87], [8.875, 7.774, 21.767], [7.115, 5.55, 17.632], [1.873, 3.89, 23.243], [8.88, 9.147, 23.235], [5.351, 7.098, 15.777], [8.815, 6.749, 17.95], [1.875, 7.771, 21.767], [2.304, 0.159, 18.767], [7.11, 8.142, 17.637], [5.384, 5.337, 19.462], [5.374, 1.087, 23.297], [5.375, 2.526, 21.77], [5.379, 7.772, 21.768], [1.87, 6.332, 23.297], [7.126, 9.184, 21.286], [10.621, 5.186, 22.873], [7.05, 9.396, 19.157], [10.542, 8.067, 17.463], [1.877, 2.524, 21.767], [3.623, 5.186, 22.874], [8.871, 5.323, 19.462], [8.874, 1.087, 23.297], [7.127, 3.932, 21.288], [8.957, 1.616, 17.823], [10.588, 2.882, 17.612], [4.425, 9.307, 15.708], [8.138, 0.123, 16.413], [0.43, 0.027, 14.271], [5.948, 5.05, 12.024], [6.535, 3.242, 12.689], [9.037, 6.364, 13.368], [2.236, 1.578, 13.192], [3.492, 2.783, 17.659], [3.69, 8.192, 17.553], [8.555, 1.351, 10.875], [9.872, 9.333, 15.812], [4.231, 5.224, 15.198], [10.379, 5.482, 17.402], [3.859, 5.489, 17.471], [2.433, 1.041, 15.833], [8.818, 6.93, 15.818], [0.206, 9.508, 19.13], [9.377, 10.254, 12.663], [7.271, 3.345, 14.583], [1.876, 6.666, 17.586]]}, "notes_on_the_results": {"known_limit": "Where our DFT code holds a lanthanide's 4f shell in the core, it uses pslibrary's PAW files with an added f projector. That projector was set by agreement with VASP, so a repeat in VASP isn't wholly independent. "}, "run_times": ["melt and quench of 2 cells with the learned potential PET-MAD, 64 runs (164 atoms): 2,102 to 5,793 s each on 4 vCPUs (AMD EPYC, Intel Xeon).", "r²SCAN relaxation in our DFT code, 128 runs (164 atoms): 162 to 1,256 s each on 16 vCPUs (AMD EPYC, Intel Xeon).", "HSE06 single point in our DFT code, 4 runs (164 atoms): 432 to 1,277 s each on 16 vCPUs (AMD EPYC, Intel Xeon)."]}